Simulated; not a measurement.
{"series": "Core levels after adsorption of the compounds MMe3 on fluorinated monoclinic HfO₂(-111), with 18.3 F per nm²", "what_changes": "the central atom M", "about": "These values are gathered from the members' own records, and the series may have further members that aren't given here. A pair of members is compared in the methods that have both. The methods disagree on it if two put it in opposite orders, each by more than any stated margin, and it's otherwise too close to tell if one is within that margin. Signs are counted likewise. A percentage is null where the mean size is within the margin. Agreement between methods doesn't show that they're right.", "quantities": [{"quantity": "shift of the named atom's line from the free molecule's, in eV", "methods_and_checks": ["Plane-wave PAW DFT in VASP 6.6.1, as the difference of total energies with and without a core hole, corrected on a surface for the hole's periodic images. Each functional takes the same structure, which r²SCAN+rVV10 in our DFT code relaxed, mostly from a learned potential's proposal. Each element's binding energies are tied to one measured line, so the functionals' agreement on their size shows little, and it's their changes between members that test them. The runs have a frozen core, and on our test molecules r²SCAN's 2p shifts of Al, Si, P and S were on average 6 to 7% larger than all-electron PySCF's, by up to 0.6 eV, and some metals' were off by as large a share or more. A small shift whose initial- and final-state parts nearly cancel can be off by a larger one. A member with unlike atoms of an element gives the sort that its note names. Unless the quantity names an element, that atom can be of another element from one member to the next, as the one that binds comes first. Outside metals each face has its own zero, its vacuum level, so a change of binding energy between faces includes that of their potentials, and spectra wouldn't show it as it stands. Members can differ in their site and coverage, and their own records have the known errors."], "members": [{"member": "AlMe3", "note": "2p3/2 of Al in AlMe3, bonded to 2 C, and to F of the surface; counted from free AlMe3's Al bonded to 3 C; its own record has a doubt; its sort is unchecked against measurements", "r²SCAN": 1.08, "HSE06": 1.16, "PBEsol": 0.92}, {"member": "InMe3", "note": "3d5/2 of In in InMe3, bonded to 2 C, and to F of the surface; counted from free InMe3's In bonded to 3 C; its own record has a doubt; its sort is unchecked against measurements", "r²SCAN": 1.7, "HSE06": 1.78, "PBEsol": 1.54}], "agreement": {"margin": 0.1, "all methods": {"on_each_member's_sign": {"agree": 2, "disagree": 0}, "on_each_pair's_order": {"agree": 1, "disagree": 0}}, "HSE06 against r²SCAN": {"on_each_member's_sign": {"agree": 2, "disagree": 0}, "on_each_pair's_order": {"agree": 1, "disagree": 0}, "mean_difference": 0.08, "mean_absolute_difference_as_percent_of_the_mean_size": 5.8, "mean_absolute_difference_in_changes_between_members_as_percent_of_their_mean_size": 0.0}, "PBEsol against r²SCAN": {"on_each_member's_sign": {"agree": 2, "disagree": 0}, "on_each_pair's_order": {"agree": 1, "disagree": 0}, "mean_difference": -0.16, "mean_absolute_difference_as_percent_of_the_mean_size": 11.5, "mean_absolute_difference_in_changes_between_members_as_percent_of_their_mean_size": 0.0}}}, {"quantity": "C 1s binding energy from the clean face's vacuum level, in eV", "methods_and_checks": ["Plane-wave PAW DFT in VASP 6.6.1, as the difference of total energies with and without a core hole, corrected on a surface for the hole's periodic images. Each functional takes the same structure, which r²SCAN+rVV10 in our DFT code relaxed, mostly from a learned potential's proposal. Each element's binding energies are tied to one measured line, so the functionals' agreement on their size shows little, and it's their changes between members that test them. The runs have a frozen core, and on our test molecules r²SCAN's 2p shifts of Al, Si, P and S were on average 6 to 7% larger than all-electron PySCF's, by up to 0.6 eV, and some metals' were off by as large a share or more. A small shift whose initial- and final-state parts nearly cancel can be off by a larger one. A member with unlike atoms of an element gives the sort that its note names. Unless the quantity names an element, that atom can be of another element from one member to the next, as the one that binds comes first. Outside metals each face has its own zero, its vacuum level, so a change of binding energy between faces includes that of their potentials, and spectra wouldn't show it as it stands. Members can differ in their site and coverage, and their own records have the known errors."], "members": [{"member": "AlMe3", "note": "1s of C in AlMe3, bonded to 3 H, and to Hf of the surface; its own record has a doubt; its sort is unchecked against measurements", "r²SCAN": 290.15, "HSE06": 290.25, "PBEsol": 290.11}, {"member": "InMe3", "note": "1s of C in InMe3, bonded to 3 H, and to Hf of the surface; its own record has a doubt; its sort is unchecked against measurements", "r²SCAN": 289.97, "HSE06": 290.06, "PBEsol": 289.95}], "agreement": {"margin": 0.1, "all methods": {"on_each_member's_sign": {"agree": 2, "disagree": 0}, "on_each_pair's_order": {"agree": 1, "disagree": 0}}, "HSE06 against r²SCAN": {"on_each_member's_sign": {"agree": 2, "disagree": 0}, "on_each_pair's_order": {"agree": 1, "disagree": 0}, "mean_difference": 0.095, "mean_absolute_difference_as_percent_of_the_mean_size": 0.0, "mean_absolute_difference_in_changes_between_members_as_percent_of_their_mean_size": 5.6}, "PBEsol against r²SCAN": {"on_each_member's_sign": {"agree": 2, "disagree": 0}, "on_each_pair's_order": {"agree": 1, "disagree": 0}, "mean_difference": -0.03, "mean_absolute_difference_as_percent_of_the_mean_size": 0.0, "mean_absolute_difference_in_changes_between_members_as_percent_of_their_mean_size": 11.1}}}, {"quantity": "shift from the substrate's own line, of a surface atom that the species has changed, in eV", "methods_and_checks": ["Plane-wave PAW DFT in VASP 6.6.1, as the difference of total energies with and without a core hole, corrected on a surface for the hole's periodic images. Each functional takes the same structure, which r²SCAN+rVV10 in our DFT code relaxed, mostly from a learned potential's proposal. Each element's binding energies are tied to one measured line, so the functionals' agreement on their size shows little, and it's their changes between members that test them. The runs have a frozen core, and on our test molecules r²SCAN's 2p shifts of Al, Si, P and S were on average 6 to 7% larger than all-electron PySCF's, by up to 0.6 eV, and some metals' were off by as large a share or more. A small shift whose initial- and final-state parts nearly cancel can be off by a larger one. A member with unlike atoms of an element gives the sort that its note names. Unless the quantity names an element, that atom can be of another element from one member to the next, as the one that binds comes first. Outside metals each face has its own zero, its vacuum level, so a change of binding energy between faces includes that of their potentials, and spectra wouldn't show it as it stands. Members can differ in their site and coverage, and their own records have the known errors."], "members": [{"member": "AlMe3", "note": "4f7/2 of surface Hf bonded to 3 O and 4 F, and to C of the species; its own record has a doubt; its sort is unchecked against measurements. Its energy was slow to settle, probably as electrons drifted into a level that the hole pulls down, so every functional's value may include some or all of that transfer.", "HSE06": 0.57, "PBEsol": 0.56}, {"member": "InMe3", "note": "4f7/2 of surface Hf bonded to 3 O and 4 F, and to C of the species; its own record has a doubt; its sort is unchecked against measurements", "r²SCAN": 0.47, "HSE06": 0.45, "PBEsol": 0.49}]}]}